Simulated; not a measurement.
{"formula": "ZrAuIn", "space_group": "F-43m", "property": "second-order optical susceptibility", "method": {"name": "r²SCAN perturbation theory to third order, for the electrons at low frequency with the ions held", "program": "The DFT code, with our own scripts for the figures over directions", "known_error": "In our tests on CdTe, ZnGeP₂, GaAs and ZnO, whose gaps in r²SCAN are under 1.5 eV, the largest entries were 1.2, 1.2, 1.35 and 3.2 times those measured with infrared light (ZnO's by Zu et al., arXiv:2304.14532), and a smaller entry was far rougher."}, "notes": ["The response has local fields but no excitons, and keeps r²SCAN's own gap, which is about 0.7 eV on its k-mesh, though a mesh can miss the band edges.", "d is half of χ⁽²⁾, in Voigt's notation with x, y and z along a, b and c. Symmetry, and Kleinman's at low frequency, gives the entries that aren't listed, and all change sign in the inverted crystal.", "A powder's d is Kurtz and Perry's root mean square over orientations, which ignores phase matching. The largest d is a size, without its sign.", "A direction in square brackets is a lattice vector's.", "The values leave out spin–orbit coupling.", "The remaining notes are on the crystal's structure and ground state.", "In an intermetallic compound, boride, carbide or silicide of a transition metal, the gap in r²SCAN can be too wide as well as too narrow.", "With spin–orbit coupling a gap in r²SCAN is usually too narrow, so it needn't be nearer the real one than the gap without."], "structure": {"cell": {"a": 6.467}, "sites": [["Zr", "4a", 0, 0, 0], ["Au", "4c", 0.25, 0.25, 0.25], ["In", "4b", 0.5, 0.5, 0.5]], "relaxed_in": "r²SCAN", "starting_structure": "a calculated one from the Materials Project"}, "values": {"powder_d_pm_per_V": 360, "largest_d_with_pump_and_harmonic_polarised_alike_pm_per_V": 492, "light_polarised_for_that_d": "along [111]", "d_pm_per_V": {"d14": -426}, "refractive_index": 4.55, "miller_ratio_pm_per_V": 0.047}, "ground_state": {"method": "r²SCAN", "program": "dft", "energy_above_hull_meV_per_atom": 0, "magnetic_order": "none"}, "notes_on_the_results": {"notes": ["Miller's ratio is the powder's d over the cube of the mean linear susceptibility. The run bounds its own numerical error at 0.19 pm/V in an entry of d."]}, "run_times": {"this_property": ["r²SCAN DFPT Raman tensors and χ⁽²⁾ with their ground state (3 atoms, 5×5×5 k-mesh, 10×10×10 k-mesh for the density and further k-points of its own for the field's response): 41 s on 16 vCPUs (AMD EPYC)."]}}